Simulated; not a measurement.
{"formula": "Sc4Co2Ga5", "space_group": "P2/m", "property": "magnetocrystalline anisotropy and orbital moments", "method": {"name": "r²SCAN with spin–orbit coupling, in the projected form, by second variation, summed by tetrahedra", "program": "dft", "known_error": "On 20 ferromagnetic metals in our tests, given their measured structures and orders, it had the measured easy direction for 16 and the anisotropy constant within a factor of two for 10, but another order can reverse its sign. r²SCAN has no unique form for spins that can tilt. On 60 random magnets with small cells, in the DFT code but with smearing, older PAW data and coarser k-meshes, the spin–orbit part in its multicollinear form, which we trust less, differed from the projected form's by a median of 21%, and had the other sign for 6. In the projected form, second variation came within 10% of self-consistent runs for 56 of the 58 of those that had both."}, "notes": ["The anisotropy is for 0 K, and includes the dipolar energy. We haven't tested the orbital moments against measurements.", "An element's sites are numbered as they come in the structure.", "The remaining notes are on the crystal's structure and ground state.", "r²SCAN puts the magnetic metals Cr, Fe and Co too low in energy beside many of their compounds, so one that has been made can seem unstable, most of all where that element is among its competing phases.", "r²SCAN can give a metal moments that are too large, or that the real one lacks, and can choose the wrong order."], "caution": "The crystal's structure or ground state is in some doubt; see the notes after the results.", "structure": {"cell": {"a": 6.8, "b": 3.207, "c": 8.71, "beta": 94.71}, "sites": [["Sc", "2m", 0.2529, 0, 0.5552], ["Sc", "2m", 0.335, 0, 0.1384], ["Co", "2n", 0.4386, 0.5, 0.3688], ["Ga", "1b", 0, 0.5, 0], ["Ga", "2n", 0.0602, 0.5, 0.3053], ["Ga", "2n", 0.3144, 0.5, 0.8408]], "relaxed_in": "r²SCAN", "starting_structure": "a calculated one from the Alexandria database"}, "values": {"anisotropy_constant_MJ_per_m3": 0.05, "anisotropy_energy_meV_per_magnetic_atom": 0.03, "easy_axis": "[−0.53 0 1]", "hard_axis": "b", "direction_is_clear_of_the_k_point_error": true, "spin_magnetisation_T": 0.07, "orbital_moments_μB": {"spins along [−0.53 0 1]": {"Sc1": -0.005, "Sc2": -0.004, "Co": 0.055}, "spins along [1 0 0.38]": {"Sc1": -0.005, "Sc2": -0.005, "Co": 0.052}}}, "ground_state": {"method": "r²SCAN", "program": "dft", "energy_above_hull_meV_per_atom": 114, "magnetic_order": "ferromagnetic", "kind_of_order_is_decided_in_this_method": false}, "notes_on_the_results": {"notes": ["Spin–orbit coupling is added to the collinear state by second variation. In r²SCAN the spin moments within atomic spheres are Sc1 −0.15, Sc2 −0.15, Co 1.23 μB.", "The easiest direction is [−0.53 0 1]. Spins along [1 0 0.38] cost 0.0297 meV per magnetic atom more, and along b, the hardest, 0.0353. The barrier between the first two is K = 0.050 MJ/m³, to within about 0.006 from the k-points and how they are summed.", "In meV per magnetic atom, the energy along [1 0 0.38] less that along [−0.53 0 1] is made of +0.0245 from spin–orbit coupling in second variation with smearing, +0.0053 from removing the smearing and −0.0001 from the dipolar fields between the atoms (without a sample's shape). Half the change in each element's spin–orbit energy is Sc −0.0014, Co +0.0291, Ga −0.0035. That splits what two elements cause together equally between them, and would add up to the first part if second order were exact.", "Orbital moments are means over a site's atoms, projected on orthogonalised (Löwdin) atomic orbitals, in second variation, and positive where parallel to the atom's spin.", "The anisotropy field 2|K|/M would be 1.77 T and the hardness 3.52, but no field, magnetic hardness or energy product is given as a value where μ₀M is under 0.2 T.", "The dipolar part is summed over the spin density of the run without spin–orbit coupling. It leaves out each atom's field on itself, taking an atom to be all the points that lie nearest to it. With touching spheres as the atoms, it would be −0.0005 meV per magnetic atom, in place of −0.0001.", "In its projected form, r²SCAN sees the spin density only along the direction that is being tested, so a tilt of the spins away from that direction has no exchange field.", "The finest k-mesh has 1,728 points. The directions' energies are summed on it by tetrahedra, which have no smearing but converge more slowly with the k-mesh. The density, the spin and orbital moments and the elements' shares have a Gaussian smearing of 0.1 eV. The PAW data and the cutoff, of 561 eV, are the defaults of the DFT code.", "The remaining notes are on the crystal's structure and ground state.", "The magnetic order is undecided, since the lowest states are too close to rank with confidence."]}, "run_times": {"this_property": ["r²SCAN single point (11 atoms, 216 k-points, spin-polarised): 64 s on 8 vCPUs (Intel Xeon).", "NumPy and SciPy, dipolar sum over the spin density: 11 s on 8 vCPUs (Intel Xeon).", "r²SCAN single point with force-theorem magnetic anisotropy, continued from the converged state (11 atoms, 216 k-points, 1,728-point k-mesh for the non-self-consistent bands, spin-polarised): 9.7 min on 8 vCPUs (Intel Xeon).", "Together these used 87 vCPU-minutes."]}}